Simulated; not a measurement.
{"formula": "Ca5(BO3)3F", "space_group": "Cm", "property": "the gap in a hybrid whose share of exact exchange follows the crystal's screening", "method": {"name": "a dielectric-dependent hybrid, starting from the crystal as relaxed in r²SCAN", "program": "dft", "run_in": "DD-r²SCANH", "in_general": "DD-r²SCANH is r²SCAN with a share 1/ε∞ of exact exchange at every range. Elements beyond Ni bring spin–orbit coupling, except beside some lanthanides. Zero-point motion, narrowing wide gaps by up to 1 eV, is omitted. Allowing for both, over 39 solids (Riemelmoser et al., 2026, Nat. Commun. 17, 8323) its mean error was 0.1 eV for gaps under 4.5 eV and 0.4 above. HSE06 rivals it only below 2 eV. The DFT code gives the permittivity and the levels, and our own scripts find the band edges among them.", "caveats": ["This hybrid has no fitted number, but its authors chose r²SCAN as its base by agreement with measured band gaps, and this crystal may have been among those compared."]}, "notes": ["The DFT code calculated the crystal as relaxed in r²SCAN, with no atom moved, in the dielectric-dependent hybrid DD-r²SCANH, which here is r²SCAN with 35.9% exact exchange at every range."], "values": {"band_gap_by_DD-r²SCANH_in_eV": 8.07, "excess_of_the_least_direct_gap_over_the_band_gap_by_DD-r²SCANH_in_eV": 0, "electronic_permittivity_by_r²SCAN": 2.79}, "structure": {"cell": {"a": 8.122, "b": 16.041, "c": 3.534, "beta": 100.77}, "sites": [["Ca", "2a", 0, 0, 0], ["Ca", "4b", 0.112, 0.3824, 0.2933], ["Ca", "4b", 0.235, 0.1783, 0.6357], ["B", "2a", 0.3542, 0, 0.6758], ["B", "4b", 0.4194, 0.304, 0.0495], ["O", "2a", 0.1822, 0, 0.5869], ["O", "4b", 0.0569, 0.1453, 0.06], ["O", "4b", 0.2639, 0.3272, 0.8476], ["O", "4b", 0.4321, 0.2282, 0.2368], ["O", "4b", 0.4413, 0.0742, 0.7212], ["F", "2a", 0.7952, 0, 0.3928]], "relaxed_in": "r²SCAN", "starting_structure": "a measured one from the Crystallography Open Database"}, "notes_on_the_results": {"notes": ["That share is the inverse of the electronic permittivity, which by perturbation theory in r²SCAN is 2.79, the mean of the principal values 2.69, 2.81 and 2.86.", "Band gap in DD-r²SCANH, without spin–orbit coupling: 8.07 eV, direct, at Γ."]}, "run_times": {"this_calculation": ["r²SCAN DFPT permittivity and Born charges with their ground state (18 atoms, 48 k-points, further k-points of its own for the field's response): 16 s on 16 vCPUs (AMD EPYC).", "r²SCAN-based global hybrid single point with band energies (18 atoms, 24 k-points, bands at 4 k-points): 63 s on 16 vCPUs (Intel Xeon).", "Together these used 21 vCPU-minutes."]}}